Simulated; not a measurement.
{"formula": "VWSi4", "space_group": "C2/m", "property": "Bader charges", "method": {"name": "r²SCAN, with Bader's analysis of the density", "program": "our DFT code", "known_error": "In our tests on over 100 crystals, our DFT code's and VASP's mean charges of an element differed by 0.01 e in the median, and by about 0.3 e at most, in perchlorates, where our DFT code's match a calculation with all the electrons."}, "notes": ["Sites are numbered by element in the order of the structure's list, and are given only where an element's atoms differ by 0.05 e or more.", "A Bader charge is not an oxidation state: in a salt it's usually smaller, and in an alloy it also counts how the atoms share the space.", "Our own script averages the atoms' charges, and gives any maximum of the density on a bond between two like atoms of a non-metal or metalloid to those atoms.", "Electrons between the atoms, as in an electride, count as an atom's unless the density has a maximum there.", "The values leave out spin–orbit coupling."], "values": {"mean_charges_e": {"V": 0.89, "W": 0.1, "Si": -0.25}, "charges_of_unlike_sites_e": {"Si1": -0.29, "Si2": -0.21}, "mean_basin_volumes_Å3": {"V": 9.6, "W": 15.2, "Si": 13.3}}, "structure": {"cell": {"a": 8.392, "b": 3.174, "c": 6.318, "beta": 112.08}, "sites": [["V", "2a", 0, 0, 0], ["W", "2c", 0, 0, 0.5], ["Si", "4i", 0.3342, 0, 0.1608], ["Si", "4i", 0.3359, 0, 0.6745]], "relaxed_in": "r²SCAN", "starting_structure": "a calculated one from the Alexandria database"}, "ground_state": {"method": "r²SCAN", "program": "our DFT code", "energy_above_hull_meV_per_atom": 27, "magnetic_order": "none"}, "run_times": {"this_property": ["Our DFT code, r²SCAN single point with Bader charges (6 atoms, 1,152 k-points): 31 s on 4 vCPUs (AMD EPYC)."]}}